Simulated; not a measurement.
{"formula": "Ba2Ag3ZnAl4", "space_group": "P-4m2", "property": "optical response and colour of a metal", "method": {"name": "r²SCAN", "program": "dft", "known_error": "In our tests on 21 metals, its reflectance near 633 nm missed the measured one by 4 percentage points in the median, but by 19 to 28 in copper, TiN and AuAl₂, and in an earlier test by 38 in VN."}, "notes": ["The spectrum is that of independent particles, without local fields or spin–orbit coupling. The free electrons' damping isn't calculated, but taken as 0.1 eV. The transitions between bands are smeared by 0.1 eV, and their lifetimes, which would smooth peaks and dips, are left out.", "A reflectance is a flat surface's at normal incidence, and the colour is that of its mirror reflection in daylight. They and ε are means over polarisations. The film is free-standing and has that mean ε, and the sunlight is AM1.5G. The sphere is far smaller than the wavelength, and a value for a range is a mean over photon energy.", "r²SCAN puts the filled d bands of Ag too high, so any transitions from them begin too low, in a true metal by some tenths of an eV.", "The lowest plasmon is taken as the first energy at which ε₁ rises through zero with an ε₂ under 2, or under 5 if that zero is sharp. The strongest peak of energy loss can lie far higher. Over 8 eV ε₁ often grazes zero, so the plasmon can be many eV wide, and another zero could have counted. Its energy hasn't been tested against measurement."], "values": {"unscreened_plasma_energy_of_free_electrons_eV": 4.47, "least_unscreened_plasma_energy_over_polarisations_eV": 3.74, "polarisation_of_plasmon_and_onset": "across c", "lowest_plasmon_eV": 10.3, "interband_onset_eV": null, "reflectance_percent": {"450 nm": 48, "550 nm": 66, "633 nm": 66, "650 nm": 66}, "permittivity_at_633_nm": {"ε1": -10, "ε2": 15}, "interband_ε2": {"0.5 eV": 49, "0.75 eV": 36, "1 eV": 33, "1.25 eV": 27, "1.5 eV": 23, "2 eV": 15, "3 eV": 7.5, "5 eV": 4.6}, "plasmonic_quality_−ε1/ε2_at_633_nm": 0.66, "colour_CIELAB": {"L*": 85, "a*": -4, "b*": 14, "C*": 15}, "sunlight_absorbed_by_an_opaque_piece_percent": 34, "daylight_through_a_10_nm_film_percent": 32, "width_of_hyperbolic_range_eV": 0.0, "absorption_of_a_small_sphere_in_water_um2_per_um3": {"400 to 700 nm": 26, "700 to 1350 nm": 5.0}, "mean_interband_ε2_from_800_to_2500_nm": 32}, "structure": {"cell": {"a": 4.603, "c": 11.08}, "sites": [["Ba", "2g", 0, 0.5, 0.2469], ["Ag", "1a", 0, 0, 0], ["Ag", "2g", 0, 0.5, 0.6269], ["Zn", "1b", 0.5, 0.5, 0], ["Al", "1c", 0.5, 0.5, 0.5], ["Al", "1d", 0, 0, 0.5], ["Al", "2g", 0, 0.5, 0.8802]], "relaxed_in": "r²SCAN", "starting_structure": "a calculated one from the Alexandria database"}, "ground_state": {"method": "r²SCAN", "program": "dft", "energy_above_hull_meV_per_atom": 86, "magnetic_order": "none"}, "notes_on_the_results": {"notes": ["The free electrons' plasma energy is 4.47 eV (4.8 across c and 3.7 along c). The plasmon is given for light polarised across c, where the crystal conducts best. With the transitions between bands, the lowest plasmon lies at 10.30 eV, where that polarisation's ε₁ rises through zero and ε₂, with the free electrons' part, is 1.1. By axis, the lowest plasmons are: none under 8 eV across c and 2.63 eV along c.", "For light polarised across c, the ε₂ of the transitions between bands is already over 1 at 0.3 eV, the lowest energy that is looked at, so no onset is given. A clear window, in which it stays under 1 just above the plasmon, is looked for only where the plasmon lies under 5 eV.", "At 633 nm, depending on the polarisation, it reflects 63% across c and 72% along c, a contrast of 9 points.", "The absorption of a small sphere of it in water has no strong, clear peak between 0.5 and 5 eV, but rises to 111 μm² per μm³ by 5 eV. The sphere's plasmon needs ε₁ near −3.5 and a small ε₂.", "From 2.63 eV to 3.74 eV, ε₁ is negative for one polarisation and positive for another. But to count as hyperbolic it has to be larger in size than ε₂ in both, and no such range is 0.05 eV wide. Within that stretch it comes nearest at 2.84 eV, where ε is −5.5 + 7.7i across c and 2.4 + 6.5i along c."]}, "run_times": {"this_property": ["r²SCAN single point with independent-particle optics (10 atoms, 256 k-points, 128-point k-mesh for the optics, 130 bands, k·p interpolation between the k-points): 2.2 min on 4 vCPUs (Intel Xeon)."]}}